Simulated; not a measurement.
{"material": "amorphous Ge₃₅Sb₂₅Te₄₀", "family": "selector and phase-change alloys", "design": {"base": "Ge", "second": "Sb", "second_percent": 25, "third": "Te", "third_percent": 40, "fourth": null, "fourth_percent": 0}, "nominal_atomic_percent": {"Ge": 35.0, "Sb": 25.0, "Te": 40.0}, "method": "One cell of this glass, which learned potentials quenched from the melt and DFT then relaxed. One cell's values scatter about the glass's. The melts were cooled under a load, which was chosen to bring six trial glasses near their measured densities. So fast a quench leaves more disorder than a real glass has, and the composition may really crystallise or unmix. The cells were relaxed in r²SCAN+rVV10 at one k-point, without spin, first by VASP and then more tightly by our DFT code, which moved this cell's atoms by up to 1.00 Å. The density, the neighbours, the spectrum and HSE06's levels are our DFT code's, of the cells as it left them. The moduli, the formation energy and any dielectric constant are VASP's, of the cells as VASP had left them. A cell counts as relaxed if no force is over 0.15 eV/Å. A learned potential proposes how the ions follow a strain or a field, and directions in which it slides are pinned. That can leave one cell's modulus a fifth too high. The moduli are Voigt's averages, an upper bound. Neighbours are counted within 0.4 Å of the sum of their covalent radii but not across four-membered rings, and their means are over the atoms. The mean bond length averages each kind of bond's median. The formation energy is from the elements' crystals and molecules, whose runs had their own cutoff and k-meshes, with no correction. The electrons' responses are plain r²SCAN's. The spectrum is our DFT code's, of independent electrons on a 2×2×2 mesh, with the empty bands raised by HSE06's shift. Tauc's line is fitted where α is 100,000 to 400,000 per cm. The index is at 1550 nm, from that spectrum alone. The index leaves out the defects' absorption, below the Tauc gap or under 0.25 eV in r²SCAN. A nearly gapless cell's index can be a fifth from the others'. In plain r²SCAN this cell's gap is 0.42 eV at Γ, but 0.02 eV on the spectrum's mesh, so a gap at Γ overstates its band gap.", "check_against_measurements": {"summary": "Against measurements on chalcogenide films and glasses, this method's mean error, and its root-mean-square error in a change, were: density 3% low and 4% (32 cases, and 1 with no value); Young's modulus 14% low and 20% (32 cases); index 7% high and 11% (18 cases); dielectric constant κ 4% high and 24% (8 cases, and 2 with no value); Tauc gap 22% low and 29% (27 cases). Over amorphous materials of all sorts, they were 1% high and 2% for 50 bond lengths, and 1% high and 13% for 53 coordination numbers. Between like materials the Tauc gap did no better than predicting no change. There were too few cases to judge dielectric constant κ. No formation energy or thermal conductivity was compared. The check didn't have our DFT code's relaxation, spectra and levels, so the errors with those are untested.", "properties": {"density": {"bar": "met", "least_change_taken_as_resolved": "10%"}, "Young's modulus": {"bar": "missed, with an error in a change of 20%, against a bar of 13% and 44% for predicting no change", "least_change_taken_as_resolved": "22%"}, "refractive index": {"bar": "missed, with an error in a change of 11%, against a bar of 3.5% and 22% for predicting no change", "least_change_taken_as_resolved": "13%"}, "mean bond length": {"bar": "missed, with an error in a change of 2.7% among films, against a bar of 2% and 22% for predicting no change", "least_change_taken_as_resolved": "4%"}, "mean coordination number": {"bar": "missed, with an error in a change of 13% (15% among films), against a bar of 10% and 69% for predicting no change", "least_change_taken_as_resolved": "17%"}}, "failed": {"Tauc gap, between like materials": "an error in a change of 29%, against a bar of 9% and 24% for predicting no change"}}, "atoms_in_the_cell": {"Ge": 34, "Sb": 24, "Te": 39}, "density_g_per_cm3": 5.667, "youngs_modulus_gpa": null, "mean_coordination": 3.01, "mean_bond_length_angstrom": 2.721, "formation_energy_ev_per_atom": 0.071, "refractive_index": 4.856, "tauc_gap_ev": 0.433, "bulk_modulus_gpa": null, "shear_modulus_gpa": null, "hse06_gap_between_levels_at_gamma_ev": 0.632, "failures": ["It gave no response to a field. As VASP had left it, its gap in r²SCAN is under 0.25 eV, which is too narrow for a finite field."], "structure_from_the_learned_potential": {"cubic_cell_side_angstrom": 14.482, "positions_angstrom": {"Ge": [[9.833, 2.165, 4.373], [0.154, 4.112, 10.691], [6.433, 6.851, 7.889], [13.924, 3.266, 3.454], [6.062, 1.621, 4.466], [12.374, 3.999, 11.675], [6.395, 5.582, 10.005], [4.49, 0.552, 10.292], [5.927, 13.113, 10.922], [4.044, 8.241, 1.044], [4.036, 5.278, 4.993], [12.798, 3.821, 14.08], [3.152, 11.261, 9.117], [3.587, 10.228, 6.906], [9.272, 2.145, 6.828], [3.137, 1.222, 12.327], [9.068, 8.762, 5.005], [13.76, 13.928, 13.401], [14.237, 1.832, 14.121], [0.843, 2.073, 1.82], [3.936, 13.8, 0.848], [8.478, 0.296, 12.317], [2.868, 3.501, 1.385], [11.927, 11.069, 0.685], [8.151, 1.084, 1.39], [0.87, 8.509, 14.279], [0.66, 10.75, 4.248], [6.53, 11.265, 3.771], [1.279, 2.87, 12.489], [9.226, 8.921, 2.434], [13.126, 6.841, 5.042], [11.464, 3.658, 3.258], [5.758, 9.082, 6.962], [10.255, 8.524, 13.215]], "Sb": [[0.786, 6.706, 10.306], [0.445, 2.478, 8.651], [12.078, 2.709, 8.125], [13.352, 6.429, 7.91], [9.104, 6.089, 13.008], [10.193, 11.414, 12.942], [5.29, 10.595, 10.525], [7.115, 11.103, 8.014], [2.919, 6.28, 8.413], [0.599, 5.687, 3.495], [1.999, 0.039, 5.761], [12.419, 11.233, 10.998], [6.885, 10.324, 14.222], [1.032, 4.716, 6.877], [13.989, 9.373, 7.584], [13.981, 1.618, 5.502], [5.385, 2.421, 8.505], [7.93, 3.374, 9.666], [10.821, 5.878, 10.623], [14.188, 6.001, 0.572], [1.933, 14.337, 2.827], [8.986, 9.586, 9.608], [12.538, 13.696, 4.799], [11.277, 1.744, 10.761]], "Te": [[10.6, 14.3, 13.708], [0.049, 12.482, 6.588], [6.336, 8.496, 4.479], [11.494, 8.364, 1.087], [14.139, 12.73, 2.391], [9.02, 7.338, 7.899], [6.468, 13.403, 13.484], [7.708, 3.278, 3.171], [10.027, 14.444, 3.037], [7.054, 0.555, 6.651], [4.568, 5.287, 2.321], [12.398, 8.111, 11.657], [4.653, 10.885, 1.405], [4.562, 1.99, 14.48], [11.02, 0.155, 7.409], [6.84, 7.319, 11.851], [6.14, 14.14, 2.751], [3.643, 2.571, 4.787], [12.693, 9.436, 4.618], [7.379, 7.655, 1.046], [14.153, 10.751, 13.665], [8.674, 11.416, 1.638], [6.566, 4.977, 6.106], [2.553, 13.845, 9.006], [8.296, 13.707, 9.925], [8.898, 11.413, 5.492], [1.07, 10.045, 10.045], [11.174, 10.923, 8.421], [1.861, 8.438, 6.146], [2.048, 13.437, 13.078], [1.638, 8.713, 2.304], [4.083, 12.042, 5.16], [10.499, 3.763, 0.809], [10.751, 5.866, 4.447], [7.675, 2.793, 12.413], [2.151, 5.011, 13.812], [4.056, 4.445, 10.406], [3.093, 8.531, 12.933], [13.41, 14.341, 10.729]]}}, "structure_relaxed_by_dft": {"cubic_cell_side_angstrom": 14.483, "positions_angstrom": {"Ge": [[9.858, 2.212, 4.424], [0.048, 3.983, 10.709], [6.441, 6.878, 7.943], [13.964, 3.391, 3.377], [6.056, 1.767, 4.564], [12.297, 3.855, 11.767], [6.343, 5.684, 10.104], [4.666, 0.585, 10.257], [6.097, 13.18, 11.061], [3.816, 8.29, 1.128], [4.022, 5.347, 4.97], [12.852, 3.662, 14.129], [3.123, 11.22, 9.25], [3.541, 10.187, 7.02], [9.308, 2.248, 6.901], [3.293, 1.221, 12.266], [9.158, 8.825, 5.054], [13.194, 14.057, 13.493], [14.395, 1.704, 14.189], [0.962, 2.019, 1.899], [4.067, 13.677, 0.601], [9.487, 0.652, 11.79], [2.992, 3.427, 1.322], [11.511, 11.248, 0.553], [8.043, 1.134, 1.503], [0.523, 8.732, 13.931], [0.622, 10.698, 4.231], [6.693, 11.393, 3.894], [1.341, 2.764, 12.443], [9.244, 8.917, 2.44], [13.193, 6.813, 4.979], [11.493, 3.673, 3.255], [5.737, 9.082, 7.028], [10.285, 8.296, 13.375]], "Sb": [[0.68, 6.566, 10.526], [0.557, 2.53, 8.556], [12.461, 2.664, 7.285], [13.405, 6.476, 8.03], [8.89, 5.993, 13.2], [9.856, 10.91, 12.849], [5.34, 10.675, 10.596], [7.021, 11.119, 8.091], [2.892, 6.334, 8.683], [0.541, 5.889, 3.166], [2.219, 14.286, 5.78], [12.245, 10.823, 11.058], [6.603, 10.526, 14.252], [1.112, 4.882, 6.936], [14.041, 9.335, 7.563], [14.098, 1.519, 5.224], [5.441, 2.502, 8.425], [7.956, 3.548, 9.674], [10.518, 5.516, 10.679], [14.258, 5.925, 0.292], [2.014, 14.206, 2.784], [8.924, 9.609, 9.63], [12.497, 13.625, 4.771], [11.427, 1.759, 10.384]], "Te": [[10.546, 14.186, 14.013], [0.053, 12.528, 6.602], [6.381, 8.602, 4.53], [11.622, 8.482, 1.164], [14.067, 12.817, 2.441], [9.029, 7.335, 7.962], [6.595, 13.449, 13.605], [7.725, 3.371, 3.228], [9.965, 14.456, 3.116], [7.083, 0.643, 6.74], [4.657, 5.202, 2.288], [12.188, 7.763, 11.556], [4.447, 10.928, 1.561], [4.733, 2.042, 14.376], [11.019, 0.195, 7.396], [6.787, 7.45, 11.916], [6.036, 14.29, 2.9], [3.628, 2.647, 4.989], [12.668, 9.451, 4.623], [7.427, 7.645, 1.075], [13.947, 11.399, 13.709], [8.496, 11.424, 1.661], [6.507, 4.993, 6.17], [2.684, 13.804, 9.047], [8.473, 13.543, 9.947], [9.006, 11.45, 5.53], [0.952, 10.058, 10.12], [11.178, 10.794, 8.368], [1.884, 8.434, 6.025], [2.339, 13.403, 12.962], [1.265, 8.801, 2.039], [4.161, 12.071, 5.382], [10.559, 3.821, 0.789], [10.781, 5.891, 4.411], [7.738, 2.529, 12.321], [2.27, 4.924, 13.708], [4.056, 4.437, 10.453], [2.97, 8.576, 13.006], [13.234, 14.135, 10.839]]}}, "structure_as_vasp_had_left_it": {"cubic_cell_side_angstrom": 14.483, "positions_angstrom": {"Ge": [[9.87, 2.171, 4.397], [0.08, 4.049, 10.745], [6.479, 6.861, 7.938], [13.969, 3.313, 3.469], [6.018, 1.718, 4.52], [12.293, 3.907, 11.712], [6.335, 5.628, 10.07], [4.535, 0.57, 10.216], [5.946, 13.119, 10.934], [4.083, 8.145, 0.96], [4.072, 5.374, 5.029], [12.785, 3.788, 14.087], [3.098, 11.226, 9.104], [3.538, 10.178, 6.886], [9.285, 2.176, 6.848], [3.197, 1.24, 12.273], [9.193, 8.881, 5.073], [13.827, 13.897, 13.498], [14.301, 1.837, 14.185], [0.921, 2.091, 1.867], [4.007, 13.764, 0.772], [8.716, 0.229, 12.257], [2.991, 3.478, 1.369], [11.779, 11.072, 0.671], [8.128, 1.07, 1.427], [0.87, 8.561, 14.151], [0.578, 10.728, 4.19], [6.519, 11.272, 3.798], [1.327, 2.875, 12.514], [9.248, 8.956, 2.451], [13.182, 6.873, 5.01], [11.505, 3.682, 3.305], [5.721, 9.04, 6.985], [10.177, 8.437, 13.266]], "Sb": [[0.672, 6.64, 10.492], [0.436, 2.509, 8.613], [12.07, 2.682, 8.163], [13.343, 6.514, 8.046], [8.958, 6.026, 13.039], [10.085, 11.298, 12.975], [5.248, 10.602, 10.516], [6.999, 11.126, 8.004], [2.869, 6.345, 8.599], [0.566, 5.786, 3.338], [2.031, 0.023, 5.599], [12.339, 11.135, 11.003], [6.837, 10.372, 14.209], [1.005, 4.851, 6.951], [13.985, 9.388, 7.541], [13.979, 1.585, 5.467], [5.435, 2.492, 8.41], [7.962, 3.482, 9.688], [10.598, 5.637, 10.579], [14.311, 5.966, 0.394], [1.906, 14.246, 2.687], [8.914, 9.718, 9.648], [12.518, 13.665, 4.796], [11.246, 1.621, 10.764]], "Te": [[10.677, 14.174, 13.937], [0.058, 12.501, 6.528], [6.401, 8.514, 4.506], [11.538, 8.349, 1.076], [13.989, 12.77, 2.342], [9.06, 7.422, 7.997], [6.552, 13.454, 13.475], [7.738, 3.303, 3.186], [10.144, 0.03, 2.928], [7.018, 0.585, 6.701], [4.732, 5.173, 2.37], [12.168, 7.919, 11.508], [4.593, 10.795, 1.432], [4.673, 1.994, 14.419], [10.979, 0.127, 7.455], [6.79, 7.458, 11.818], [6.113, 14.212, 2.853], [3.61, 2.663, 5.027], [12.611, 9.47, 4.514], [7.411, 7.703, 1.01], [14.115, 10.842, 13.706], [8.607, 11.466, 1.634], [6.586, 4.949, 6.179], [2.606, 13.816, 8.943], [8.34, 13.606, 9.877], [8.897, 11.509, 5.5], [0.928, 10.086, 10.017], [11.184, 10.883, 8.358], [1.841, 8.406, 6.006], [2.185, 13.419, 12.983], [1.632, 8.672, 2.186], [4.145, 12.057, 5.264], [10.546, 3.97, 0.845], [10.788, 5.871, 4.52], [7.855, 2.714, 12.427], [2.34, 5.001, 13.755], [4.018, 4.447, 10.424], [3.102, 8.604, 12.836], [13.345, 14.167, 10.796]]}}, "notes_on_the_results": {"why_null": "Values of youngs_modulus_gpa, bulk_modulus_gpa and shear_modulus_gpa that aren't known to be sound are left out."}, "run_times": ["melt and quench on a learned NEP in LAMMPS, and an anneal on PET-MAD-S 1.6, 6 runs (97 to 103 atoms): 795 to 1,189 s each on 4 vCPUs (AMD EPYC).", "r²SCAN+rVV10 relaxation in our DFT code, 6 runs (97 to 103 atoms): 86 to 192 s each on 8 vCPUs (AMD EPYC).", "r²SCAN optical spectrum and HSE06 levels in our DFT code, 6 runs (97 to 103 atoms): 119 to 184 s each on 16 vCPUs (AMD EPYC, Intel Xeon)."]}